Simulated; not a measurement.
{"formula": "V2CrRu", "space_group": "P4/mmm", "property": "optical response and colour of a metal", "method": {"name": "r²SCAN", "program": "dft", "known_error": "In our tests on 21 metals, its reflectance near 633 nm missed the measured one by 4 percentage points in the median, but by 19 to 28 in copper, TiN and AuAl₂, and in an earlier test by 38 in VN."}, "notes": ["The spectrum is that of independent particles, without local fields or spin–orbit coupling. The free electrons' damping isn't calculated, but taken as 0.1 eV. The transitions between bands are smeared by 0.1 eV, and their lifetimes, which would smooth peaks and dips, are left out.", "A reflectance is a flat surface's at normal incidence, and the colour is that of its mirror reflection in daylight. They and ε are means over polarisations. The film is free-standing and has that mean ε, and the sunlight is AM1.5G. The sphere is far smaller than the wavelength, and a value for a range is a mean over photon energy.", "These are the figures of the magnetic order that is given, and can change much with that order. The plasma energy and colour can be far off if the moments are false.", "The lowest plasmon is taken as the first energy at which ε₁ rises through zero with an ε₂ under 2, or under 5 if that zero is sharp. The strongest peak of energy loss can lie far higher. Over 8 eV ε₁ often grazes zero, so the plasmon can be many eV wide, and another zero could have counted. Its energy hasn't been tested against measurement.", "The remaining notes are on the crystal's structure and ground state.", "r²SCAN puts the magnetic metals Cr, Fe and Co too low in energy beside many of their compounds, so one that has been made can seem unstable, most of all where that element is among its competing phases.", "r²SCAN can give a metal moments that are too large, or that the real one lacks, and can choose the wrong order."], "structure": {"cell": {"a": 2.95, "c": 5.934}, "sites": [["V", "2g", 0, 0, 0.2414], ["Cr", "1c", 0.5, 0.5, 0], ["Ru", "1d", 0.5, 0.5, 0.5]], "relaxed_in": "r²SCAN", "starting_structure": "a calculated one from the Open Quantum Materials Database"}, "values": {"unscreened_plasma_energy_of_free_electrons_eV": 4.62, "least_unscreened_plasma_energy_over_polarisations_eV": 4.13, "polarisation_of_plasmon_and_onset": "across c", "lowest_plasmon_eV": 10.77, "interband_onset_eV": null, "reflectance_percent": {"450 nm": 60, "550 nm": 62, "633 nm": 59, "650 nm": 58}, "permittivity_at_633_nm": {"ε1": 21, "ε2": 37}, "interband_ε2": {"0.5 eV": 63, "0.75 eV": 32, "1 eV": 26, "1.25 eV": 30, "1.5 eV": 30, "2 eV": 39, "3 eV": 34, "5 eV": 10}, "colour_CIELAB": {"L*": 83, "a*": -2, "b*": 1, "C*": 2}, "sunlight_absorbed_by_an_opaque_piece_percent": 39, "daylight_through_a_10_nm_film_percent": 9, "width_of_hyperbolic_range_eV": 0.0, "absorption_of_a_small_sphere_in_water_um2_per_um3": {"400 to 700 nm": 6.7, "700 to 1350 nm": 3.6}, "mean_interband_ε2_from_800_to_2500_nm": 33}, "ground_state": {"method": "r²SCAN", "program": "dft", "energy_above_hull_meV_per_atom": 19, "magnetic_order": "ferrimagnetic"}, "notes_on_the_results": {"notes": ["The free electrons' plasma energy is 4.62 eV (4.8 across c and 4.1 along c). The plasmon is given for light polarised across c, where the crystal conducts best. That polarisation's ε₁ first rises through zero at 0.96 eV, but with an ε₂ of 28 that is too damped to count as a plasmon. The lowest zero that is sharp, or has little loss, is the plasmon at 10.77 eV.", "Up to 8 eV, the mean ε₂ of the transitions between bands has a local peak of 43 at 2.2 eV. For light polarised across c, the ε₂ of the transitions between bands is already over 1 at 0.3 eV, the lowest energy that is looked at, so no onset is given. A clear window, in which it stays under 1 just above the plasmon, is looked for only where the plasmon lies under 5 eV.", "The absorption of a small sphere of it in water has no strong, clear peak between 0.5 and 5 eV, but rises to 36 μm² per μm³ by 5 eV. The sphere's plasmon needs ε₁ near −3.5 and a small ε₂.", "From 2.99 eV to 3.17 eV, ε₁ is negative for one polarisation and positive for another, and that is the widest of several such stretches. But to count as hyperbolic it has to be larger in size than ε₂ in both, and no such range is 0.05 eV wide. Within that stretch it comes nearest at 3.08 eV, where ε is −2.1 + 34i across c and 2.2 + 34i along c."]}, "run_times": {"this_property": ["r²SCAN single point with independent-particle optics (4 atoms, 3,872 k-points, 968-point k-mesh for the optics, 67 bands, k·p interpolation between the k-points, spin-polarised): 68 s on 4 vCPUs (AMD EPYC)."]}}